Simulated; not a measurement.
{"formula": "Ba8CuGa2", "space_group": "C2/m", "property": "Bader charges", "method": {"name": "r²SCAN, with Bader's analysis of the density", "program": "our DFT code", "known_error": "In our tests on over 100 crystals, our DFT code's and VASP's mean charges of an element differed by 0.01 e in the median, and by about 0.3 e at most, in perchlorates, where our DFT code's match a calculation with all the electrons."}, "notes": ["Sites are numbered by element in the order of the structure's list, and are given only where an element's atoms differ by 0.05 e or more.", "A Bader charge is not an oxidation state: in a salt it's usually smaller, and in an alloy it also counts how the atoms share the space.", "Our own script averages the atoms' charges, and gives any maximum of the density on a bond between two like atoms of a non-metal or metalloid to those atoms.", "Electrons between the atoms, as in an electride, count as an atom's unless the density has a maximum there."], "caution": "The crystal's structure or ground state is in some doubt; see the notes after the results.", "values": {"mean_charges_e": {"Ba": 0.75, "Cu": -1.82, "Ga": -2.09}, "charges_of_unlike_sites_e": {"Ba1": 0.7, "Ba2": 0.87, "Ba3": 0.79, "Ba4": 0.64}, "mean_basin_volumes_Å3": {"Ba": 40.2, "Cu": 50.9, "Ga": 52.7}}, "structure": {"cell": {"a": 21.366, "b": 5.693, "c": 8.072, "beta": 103.43}, "sites": [["Ba", "4i", 0.0936, 0, 0.4339], ["Ba", "4i", 0.1645, 0, 0.9662], ["Ba", "4i", 0.2872, 0, 0.6796], ["Ba", "4i", 0.4588, 0, 0.1943], ["Cu", "2a", 0, 0, 0], ["Ga", "4i", 0.3092, 0, 0.2775]], "relaxed_in": "r²SCAN", "starting_structure": "a calculated one from the Alexandria database"}, "ground_state": {"method": "r²SCAN", "program": "our DFT code", "energy_above_hull_meV_per_atom": 34, "magnetic_order": "antiferromagnetic"}, "notes_on_the_results": {"notes": ["The remaining notes are on the crystal's structure and ground state.", "Only some starts reach its moments, and DFT often gives such a metal moments that the real one lacks, so this one's may not be real."]}, "run_times": {"this_property": ["Our DFT code, r²SCAN single point with Bader charges (22 atoms, 100 k-points, spin-polarised): 15 min on 16 vCPUs (AMD EPYC)."]}}